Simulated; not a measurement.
{"formula": "La3Au9Sn2", "space_group": "Immm", "property": "Mössbauer parameters", "of": {"nucleus": "119Sn"}, "method": {"name": "r²SCAN", "program": "dft", "known_error": "In our tests its isomer shifts missed 27 measured ones by 0.12 mm/s on average, and its splittings were typically a quarter off, and too large for tin(II)."}, "notes": ["The parameters are for atoms at rest. Velocities are for the γ ray of 23.87 keV. The splitting has the sign of eQVzz, for the excited level's tabulated quadrupole moment Q of −132 mb (Stone, IAEA, INDC(NDS)-0833, 2021).", "The isomer shift is against CaSnO₃ or SnO₂, from the density at the nucleus by a straight line that is fitted to the measured shifts of 27 sites. How well it ranks similar crystals hasn't been tested.", "Spin–orbit coupling is left out, which can move the gradients at and beside Au and Sn. In our tests it moved some heavy elements' by next to nothing, and Bi's in Bi₂Se₃ by over half."], "structure": {"cell": {"a": 4.563, "b": 10.177, "c": 13.619}, "sites": [["La", "2a", 0, 0, 0], ["La", "4i", 0, 0, 0.2945], ["Au", "2d", 0.5, 0, 0.5], ["Au", "8l", 0, 0.2878, 0.1389], ["Au", "8l", 0, 0.3672, 0.3415], ["Sn", "4h", 0, 0.1955, 0.5]], "relaxed_in": "r²SCAN", "starting_structure": "a calculated one from the Alexandria database"}, "values": {"sites": {"Sn": {"isomer_shift_mm_per_s": 2.01, "quadrupole_splitting_mm_per_s": -0.87, "Vzz_1e21_V_per_m2": 10.3, "asymmetry": 0.31, "Vzz_axis": "along a"}}}, "ground_state": {"method": "r²SCAN", "program": "dft", "energy_above_hull_meV_per_atom": 60, "magnetic_order": "none"}, "notes_on_the_results": {"notes": ["By Löwdin's projections, Sn's valence shell holds 1.58 s and 3.02 p electrons, of which the p orbital along the axis of Vzz holds 0.96 electrons, and the two across it 1.03 each on average. These counts move charge from anions to cations, so they compare only between sites with like neighbours, and to about 0.03 electron. In our tests an imbalance of under 0.2 electron followed the gradient poorly. In a few test crystals an s electron was worth about +3.6 mm/s of shift, and a p electron −0.4."]}, "run_times": {"this_property": ["r²SCAN single point with electric field gradients, 2 runs (14 atoms): 12 s (288 k-points) and 16 s (675 k-points) on 16 vCPUs.", "r²SCAN single point (14 atoms, 288 k-points): 32 s on 16 vCPUs (Intel Xeon).", "Together these used 16 vCPU-minutes."]}}